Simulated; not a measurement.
{"formula": "KNaLaCl5", "space_group": "C2/c", "property": "band gap", "method": {"name": "HSE06, without phonons or spin–orbit coupling, but for the values that name the coupling", "program": "dft"}, "values": {"band_gap_eV": 6.13, "gap_type": "direct", "valence_top_at": "Γ", "conduction_bottom_at": "Γ", "least_direct_gap_eV": 6.13, "band_gap_with_spin_orbit_eV": 6.05}, "structure": {"cell": {"a": 8.57, "b": 12.734, "c": 9.798, "beta": 106.9}, "sites": [["K", "4e", 0, 0.3686, 0.25], ["Na", "4e", 0, 0.678, 0.25], ["La", "4a", 0, 0, 0], ["Cl", "4e", 0, 0.11, 0.25], ["Cl", "8f", 0.1398, 0.1836, 0.6283], ["Cl", "8f", 0.179, 0.4368, 0.9659]], "relaxed_in": "r²SCAN+rVV10", "starting_structure": "a calculated one from the Alexandria database"}, "ground_state": {"method": "r²SCAN+rVV10", "program": "dft", "energy_above_hull_meV_per_atom": 125, "band_gap_eV": 5.04, "magnetic_order": "none"}, "notes_on_the_results": {"notes": ["The gap with spin–orbit coupling is HSE06's, less the 0.08 eV that the coupling takes from the gap in r²SCAN on this structure."], "on_the_method": {"known_error": "In our tests on 19 halides to which it gave over 6 eV, HSE06 was 2 eV narrower than the measured gap on average."}}, "run_times": {"this_property": ["HSE06 single point with band energies (16 atoms, 12 k-points, bands at 6 k-points): 30 s on 16 vCPUs (Intel Xeon).", "r²SCAN single point (16 atoms, 3×3×3 k-mesh): 13 s on 4 vCPUs (Intel Xeon).", "r²SCAN single point (16 atoms, 84 k-points): 9 s on 16 vCPUs (Intel Xeon).", "r²SCAN single point with band energies, 2 runs (16 atoms, 3×3×3 k-mesh): 15 s (bands at 56 k-points) and 15 s (bands at 28 k-points) on 16 vCPUs (Intel Xeon).", "r²SCAN+SOC single point with band energies (16 atoms, 3×3×3 k-mesh, with a search for the band edges over many further k-points): 23 s on 16 vCPUs (Intel Xeon).", "Together these used 25 vCPU-minutes.", "Of these, the runs added for a study of the band edges with spin–orbit coupling (methods run: r²SCAN, r²SCAN+SOC) used 17 vCPU-minutes.", "A calculation may also rest on runs that weren't added for it."]}}